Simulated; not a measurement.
{"step": "Si3H8* → SiH3SiH2* + SiH3*", "face": "MnP-type RhSi(011)", "about": "Part of a network of reactions for the thermal atomic layer deposition of RhSi on itself. The slab was cut from the crystal at rev-vdW-DF2's lattice (a = 5.570, b = 3.107, c = 6.393 Å), and is 7.0 Å thick, with its lowest 50% of atoms held and Si outermost. In rev-vdW-DF2 it had the lowest surface energy of 38 endings of 9 low-index faces that aren't polar, each in its smallest cell, at chemical potentials midway between those of the film's equilibria with its two neighbouring solids. In rev-vdW-DF2's tests of this slab with Cl, CO and an adatom, a finer k-mesh than the energies' moved an energy of adsorption by up to 0.02 eV (1.2%), and more held layers by 0.05 eV (3.8%), where the percentages are of those energies' mean size. The film is taken to be this form of the crystal, though it may grow in another, or be amorphous.", "method": "Plane-wave PAW DFT in our DFT code. rev-vdW-DF2 made the structures and vibrations, from starts that learned potentials proposed, and r²SCAN+rVV10, optB88-vdW and RPBE are single points on those structures. optB88-vdW is close kin to rev-vdW-DF2, so their agreement shows little, and RPBE has no dispersion, so it binds large fragments too weakly. A star marks what is adsorbed. Each fragment is alone in its cell on a clean face, where a film that grows is crowded and rough. Energies are electronic, with no zero-point energy unless they say so. The slab is Rh48Si48, with its lowest 48 atoms held, in a cell of 1.58 nm² by 25 Å, with a dipole correction. Its k-mesh is 2×2 shifted for structures and 2×2 shifted for energies, which are extrapolated from a Gaussian smearing of 0.2 eV. Each energy had a search for lower electronic states. rev-vdW-DF2's also tested for a magnet, and the other methods have spin only where it found one. Wavenumbers are with the slab held still, so by the reduced mass the stretch of a bond to one of its atoms is too low, by up to about half where that atom is much the lighter. Reactants and products are each at their lowest found, and apart, from runs that aren't among those timed here. For a metal complex that any cycle doses, a whole silane, H2, O2, O3 and N2O, that is only among the forms in which it lands from the gas. Free molecules and solids were relaxed in rev-vdW-DF2 too, in cells and meshes of their own, and each method has one cutoff for them and the slab. Atoms count as bonded within 1.22 times the sum of their covalent radii plus 0.1 Å, and hollows of different stacking aren't told apart.", "search": "The learned potential PET-MAD began 36 scans and 80 guesses with the bonds half made, and refined the lowest. Another learned potential climbed from 32 copies of the lowest tops. DFT tried 3 of the lowest paths, and a lower one may exist. Moves between sites and conformers are taken to be faster than the step. One calculator jumped between all these structures, which is the likely cause of any warning on its trajectory's energy.", "known_errors": ["Against 15 barriers of small molecules on Ru, Rh, Ir and NiAl, derived from measurements (three are those of functionals that match molecular beams, one of them RPBE), the mean absolute error was 0.41 eV (46% of the mean size) in rev-vdW-DF2, 0.50 (55%) in r²SCAN+rVV10, 0.35 (39%) in optB88-vdW and 0.16 (18%) in RPBE. On average rev-vdW-DF2 put the 7 from the gas 0.56 eV (77%) too low, the 5 splittings on the surface 0.29 eV (31%) too low and the 3 recombinations 0.28 eV (22%) too high. In rev-vdW-DF2, 29 differences between them of over 0.2 eV (0.87 on average) were 58% off, and 86% had the right sign. So rev-vdW-DF2 missed our pass mark (0.2 eV and 25%, with differences under 50% off and 85% right in sign). RPBE met it. Trends between faces are barely tested. No measured case had a halogen, a precursor or a large ligand, or was on Mo or a silicide.", "A random 162 steps were searched again on PET-MAD alone, about three times as hard and from another seed. In rev-vdW-DF2 its top was over 0.1 eV lower (about 14% of a typical barrier) in 24, and that much higher in 11. Only 10 of the lower ones were converged saddles that lead to the products, and those were at most 0.5 eV lower.", "As a test of the program alone, VASP made r²SCAN+rVV10 single points on the same structures for 1099 steps of smaller fragments without spin. Its barriers differed from our DFT code's by a mean 0.004 eV (0.6% of their mean size), and by at most 0.03."], "outcome": "On the lowest proposed path DFT couldn't converge this step's saddle, so the barrier is only an estimate, which may be too high or too low. The top is no stationary point: DFT relaxed it with its reacting coordinates held where PET-MAD's path was highest, and with springs on any other bond within the adsorbate that was about to part. Its distances from the slab were held too, as a first relaxation slid away from that point or was otherwise unsound. ", "reaction_energy_eV": {"rev-vdW-DF2": -1.73, "r²SCAN+rVV10": -1.83, "optB88-vdW": -1.73, "RPBE": -1.62, "range": "0.21 eV, 12% of their mean size (0.10 eV without RPBE)", "signs": "agree"}, "in_rev-vdW-DF2": {"apart": {"Si3H8*": "Si to 1 Rh and 1 Si; H to 1 Rh (×2); H to 1 Si (×2); Si to 1 Rh", "SiH3SiH2*": "Si to 2 Rh; Si to 1 Rh and 1 Si; H to 1 Si", "SiH3*": "Si to 2 Rh; H to 1 Rh"}, "at_the_top": {"bonds_to_the_slab_Å": {"Si1–Rh(s)": [2.46], "H4–Rh(s)": [1.72, 1.96], "Si5–Rh(s)": [2.35], "Si5–Si(s)": [2.91], "H6–Rh(s)": [1.69], "Si8–Si(s)": [2.69], "H10–Si(s)": [1.71]}, "own_bonds_Å": {"Si1–H2": 1.5, "Si1–H3": 1.51, "Si1–H4": 1.78, "Si1–Si5": 2.38, "Si5–H6": 1.77, "Si5–H7": 1.51, "Si5–Si8": 2.89, "Si8–H9": 1.5, "Si8–H10": 1.59, "Si8–H11": 1.5}, "bader_charge_e": -0.01, "bader_charges_e": {"Si1": 1.66, "Si5": 1.1, "Si8": 1.66}, "work_function_eV": {"clean": 4.84, "with_it": 4.74}, "d_band_centre_of_the_bonded_atoms_when_clean_eV": -2.06, "largest_move_of_a_slab_atom_Å": 0.24, "wavenumbers_cm-1": "154i 18 79 101 131 143 226 235 252 341 365 409 416 447 485 521 564 648 676 751 860 882 918 939 1200 1420 1613 1660 2037 2057 2076 2083 2134", "structure_Å": "Si1 0.00 0.00 1.91; H2 1.10 0.41 2.86; H3 -1.26 0.38 2.65; H4 1.20 0.34 0.64; Si5 -0.05 -2.38 1.76; H6 -0.57 -3.92 1.08; H7 0.54 -3.02 2.99; Si8 -2.78 -2.50 2.69; H9 -3.29 -1.18 3.18; H10 -4.06 -2.85 1.82; H11 -3.08 -3.57 3.70; Rh(s) -0.06 0.97 -0.34; Rh(s) 2.56 -0.05 -0.72; Rh(s) 0.25 -3.45 -0.31; Si(s) 2.33 -2.29 0.08; Si(s) -3.69 -2.67 0.16"}}, "notes": ["In RPBE the reactant lies above the free molecule at this structure, so that method's rates here mean little."], "doubts": ["Some of these results are doubtful; see the notes after them."], "notes_on_the_results": {"doubts": ["On PET-MAD the molecule broke as it landed in 14 of 48 tries, so it probably also has a faster way to split than this one."]}, "run_times": ["a search for a fragment's poses with the learned potential PET-MAD (107 atoms): 366 s on 16 vCPUs (AMD EPYC).", "a search for a step's saddles with the learned potential PET-MAD (107 atoms): 3,406 s on 16 vCPUs (AMD EPYC).", "rev-vdW-DF2 search for a saddle and its ends in our DFT code, with the learned potential PET-MAD choosing the steps (107 atoms): 2,421 s on 16 vCPUs (AMD EPYC).", "rev-vdW-DF2 relaxation of a slab in our DFT code (96 atoms): 34 s on 16 vCPUs (AMD EPYC).", "rev-vdW-DF2 single point on a slab in our DFT code, with a search for lower electronic states, 3 runs (96 to 107 atoms): 30 to 238 s each on 16 vCPUs (AMD EPYC).", "r²SCAN+rVV10 single point on a slab in our DFT code, with a search for lower electronic states, 2 runs (96 to 107 atoms): 136 to 138 s each on 16 vCPUs (AMD EPYC).", "optB88-vdW single point on a slab in our DFT code, with a search for lower electronic states, 2 runs (96 to 107 atoms): 26 to 37 s each on 16 vCPUs (AMD EPYC).", "RPBE single point on a slab in our DFT code, with a search for lower electronic states, 2 runs (96 to 107 atoms): 19 to 26 s each on 16 vCPUs (AMD EPYC).", "searches for saddles and their ends with a learned potential, and not DFT (107 atoms): 20 s on one shared H100.", "rev-vdW-DF2 relaxation of a held top in our DFT code, with the learned potential PET-MAD choosing the steps (107 atoms): 111 s on 16 vCPUs (AMD EPYC).", "rev-vdW-DF2 force constants of an adsorbate by finite differences in our DFT code, 2 runs (107 atoms): 725 to 896 s each on 16 vCPUs (Intel Xeon)."]}